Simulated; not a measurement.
{"formula": "MnO2", "space_group": "P4_2/mnm", "property": "shifts of the vibrations at Γ with pressure", "method": {"name": "harmonic modes at Γ, from force constants by displacements in r²SCAN+U, in cells with 2% less and more volume, with the shape and atoms relaxed, in the same magnetic order", "program": "The DFT code, with our own scripts for the modes and their slopes", "known_error": "We haven't tested a magnet's slopes against measurement, but in 14 insulators without moments, half of 62 measured slopes, all under 10 cm⁻¹ per GPa, were met within 0.4."}, "notes": ["A Grüneisen parameter is −d ln ν/d ln V, and a slope is that times the frequency over the bulk modulus, both at zero pressure and 0 K.", "In our tests, two codes' Grüneisen parameters differed by up to 0.15 for lines above 170 cm⁻¹, and mostly by up to 0.4 for those from 90 to 150, and none under 90 was compared. For a line near 90 cm⁻¹ that pressure softens fast, they were −5.9 and −4.4.", "Polar modes are taken at their transverse frequencies.", "The remaining notes are on the crystal's structure and ground state.", "In our tests on oxides, the gap in r²SCAN with a U missed measured ones by 0.5 eV on average, and was about as often too wide as too narrow.", "r²SCAN+U can choose the wrong magnetic order, or give one to a crystal that really has none."], "caution": "Some of these results are doubtful; see the notes after them.", "structure": {"cell": {"a": 4.387, "c": 2.88}, "sites": [["Mn", "2a", 0, 0, 0], ["O", "4f", 0.3052, 0.3052, 0]], "relaxed_in": "r²SCAN+U (U = 1.7 eV on Mn)", "starting_structure": "a measured one from the Crystallography Open Database"}, "values": {"highest_mode_slope_cm-1_per_GPa": 5.5, "highest_mode_gruneisen_parameter": 1.72, "least_gruneisen_parameter_of_modes_from_50_cm-1": -5.2, "modes": [{"frequency_cm-1": 124, "symmetry": "B1g", "allowed_in": "Raman", "gruneisen_parameter": -5.2, "slope_cm-1_per_GPa": -2.6, "kinetic_energy_and_motion": "O 100%"}, {"frequency_cm-1": 239, "symmetry": "B1u", "allowed_in": "neither Raman nor infrared", "gruneisen_parameter": 0.89, "slope_cm-1_per_GPa": 0.9, "kinetic_energy_and_motion": "Mn 92%"}, {"frequency_cm-1": 346, "symmetry": "Eu", "allowed_in": "infrared", "gruneisen_parameter": 0.8, "slope_cm-1_per_GPa": 1.1, "kinetic_energy_and_motion": "O 76%, Mn 24%"}, {"frequency_cm-1": 382, "symmetry": "Eu", "allowed_in": "infrared", "gruneisen_parameter": 2.76, "slope_cm-1_per_GPa": 4.2, "kinetic_energy_and_motion": "Mn 87%"}, {"frequency_cm-1": 427, "symmetry": "A2g", "allowed_in": "neither Raman nor infrared", "gruneisen_parameter": 0.9, "slope_cm-1_per_GPa": 1.5, "kinetic_energy_and_motion": "O 100%"}, {"frequency_cm-1": 513, "symmetry": "A2u", "allowed_in": "infrared", "gruneisen_parameter": 1.22, "slope_cm-1_per_GPa": 2.5, "kinetic_energy_and_motion": "O 63%, Mn 37%; stretches Mn–O"}, {"frequency_cm-1": 548, "symmetry": "Eg", "allowed_in": "Raman", "gruneisen_parameter": 1.32, "slope_cm-1_per_GPa": 2.9, "kinetic_energy_and_motion": "O 100%"}, {"frequency_cm-1": 574, "symmetry": "B1u", "allowed_in": "neither Raman nor infrared", "gruneisen_parameter": 1.42, "slope_cm-1_per_GPa": 3.3, "kinetic_energy_and_motion": "O 92%; stretches Mn–O"}, {"frequency_cm-1": 614, "symmetry": "Eu", "allowed_in": "infrared", "gruneisen_parameter": 1.62, "slope_cm-1_per_GPa": 4.0, "kinetic_energy_and_motion": "O 74%, Mn 26%; stretches Mn–O"}, {"frequency_cm-1": 705, "symmetry": "A1g", "allowed_in": "Raman", "gruneisen_parameter": 1.79, "slope_cm-1_per_GPa": 5.0, "kinetic_energy_and_motion": "O 100%; stretches Mn–O"}, {"frequency_cm-1": 800, "symmetry": "B2g", "allowed_in": "Raman", "gruneisen_parameter": 1.72, "slope_cm-1_per_GPa": 5.5, "kinetic_energy_and_motion": "O 100%; stretches Mn–O"}], "bulk_modulus_GPa": 249, "percent_change_of_axes_for_1_percent_of_volume": {"a": 0.37, "c": 0.26}}, "measured": ["Measured: bulk modulus 260 GPa (pyrolusite, isothermal)."], "ground_state": {"method": "r²SCAN+U", "program": "dft", "energy_above_hull_meV_per_atom": 0, "magnetic_order": "antiferromagnetic"}, "notes_on_the_results": {"notes": ["Those differ slightly, which adds to the error of any difference between the runs, and can by itself fail a check.", "A separate calculation of its harmonic spectrum, by frozen waves, found no imaginary mode at its own wavevectors."]}, "run_times": {"this_property": ["r²SCAN+U relaxation in a fixed cell, 5 runs (6 atoms, 648 k-points, spin-polarised): from 7 s (1 step) to 12 s (3 steps) on 16 vCPUs (AMD EPYC), summing to 44 s.", "r²SCAN+U finite-difference Γ-point phonons with their ground state (6 atoms, 648 k-points, spin-polarised): 2.0 min on 16 vCPUs (AMD EPYC).", "r²SCAN+U finite-difference Γ-point phonons with their ground state, 2 runs (6 atoms, 648 k-points, spin-polarised): 50 to 56 s each on 16 vCPUs (AMD EPYC).", "Together these used 73 vCPU-minutes."]}}